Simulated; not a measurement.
{"formula": "ScRhIrSi2", "space_group": "I-4m2", "property": "electric field gradients and quadrupole couplings", "method": {"name": "r²SCAN", "program": "dft", "known_error": "These runs use's own PAW data, which differ from the ground state's."}, "notes": ["The gradients are for atoms at rest. Vzz is the tensor's principal value of largest size. A coupling is the size of eQVzz/h, for the isotope's tabulated quadrupole moment Q (Stone, IAEA, INDC(NDS)-0833, 2021).", "Spin–orbit coupling is left out, which can move the gradients at and beside Ir. In our tests it moved some heavy elements' by next to nothing, and Bi's in Bi₂Se₃ by over half."], "caution": "Some of these results are doubtful; see the notes after them.", "structure": {"cell": {"a": 3.987, "c": 9.75}, "sites": [["Sc", "2a", 0, 0, 0], ["Rh", "2c", 0, 0.5, 0.25], ["Ir", "2d", 0, 0.5, 0.75], ["Si", "4e", 0, 0, 0.3803]], "relaxed_in": "r²SCAN", "starting_structure": "a calculated one from the Open Quantum Materials Database"}, "values": {"sites": {"Sc": {"Vzz_1e21_V_per_m2": -1.41, "asymmetry": 0.0, "isotope": "45Sc", "quadrupole_coupling_size_MHz": 7.5, "highest_NQR_line_MHz": 1.61}, "Rh": {"Vzz_1e21_V_per_m2": 0.24, "asymmetry": 0.0}, "Ir": {"Vzz_1e21_V_per_m2": 2.96, "asymmetry": 0.0, "Vzz_axis": "along c", "isotope": "191Ir", "quadrupole_coupling_size_MHz": 58.3, "highest_NQR_line_MHz": 29.2}, "Si": {"Vzz_1e21_V_per_m2": 0.59, "asymmetry": 0.31}}}, "ground_state": {"method": "r²SCAN", "program": "dft", "energy_above_hull_meV_per_atom": 0, "magnetic_order": "none"}, "notes_on_the_results": {"notes": ["By Löwdin's projections in the DFT code, Ir's d orbitals hold 8.13 electrons, and dxy + dx²−y² − (dxz + dyz)/2 − dz² is −0.11, with z along the axis of Vzz. These counts move charge from anions to cations, so they compare only between sites with like neighbours, and to about 0.03 electron. A positive imbalance makes Vzz more positive, but uneven p orbitals, which aren't counted, often outweigh it.", "The gradient at Ir is less sure than the known error says.", "At Sc, Rh and Si, a coarser mesh of k-points may change the gradient by up to a quarter, or by 0.04 × 10²¹ V/m² where it is small."]}, "run_times": {"this_property": ["r²SCAN single point with electric field gradients (5 atoms, 5,400 k-points): 57 s on 4 vCPUs (Intel Xeon).", "r²SCAN single point with electric field gradients on a coarser k-mesh as a check (5 atoms, 3,087 k-points): 18 s on 4 vCPUs (Intel Xeon).", "r²SCAN single point (5 atoms, 1,125 k-points): 10 s on 4 vCPUs (AMD EPYC).", "Together these used 5.7 vCPU-minutes."]}}